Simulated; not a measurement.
{"formula": "Rb3TlOs2O8", "space_group": "P-3m1", "property": "electric field gradients and quadrupole couplings", "method": {"name": "r²SCAN", "program": "dft", "known_error": "These runs use the DFT code's usual PAW data, as the ground state did."}, "notes": ["The gradients are for atoms at rest. Vzz is the tensor's principal value of largest size. A coupling is the size of eQVzz/h, for the isotope's tabulated quadrupole moment Q (Stone, IAEA, INDC(NDS)-0833, 2021). A site's number counts its element's sites in the structure's order.", "Spin–orbit coupling is left out, which can move the gradients at and beside Tl and Os. In our tests it moved some heavy elements' by next to nothing, and Bi's in Bi₂Se₃ by over half.", "We haven't compared a gradient at Tl and Os with measurement, so the known error doesn't cover it.", "The gradients are those of the magnetic state, whose order, uneven filling of the orbitals or slight distortion can give a site a gradient or an asymmetry that the structure's symmetry forbids. Where it makes a site's atoms differ, the largest is given. An NQR line leaves out the hyperfine field of that order, which would split it.", "The gradient at Os depends on how its open d shell is filled, which spin–orbit coupling, left out here, can change. In our tests on four salts of Fe with nearly degenerate d orbitals, the splittings were mostly 1.6 to 3 times too large.", "The remaining notes are on the crystal's structure and ground state.", "With spin–orbit coupling a gap in r²SCAN is usually too narrow, so it needn't be nearer the real one than the gap without.", "The magnetic orders were compared without spin–orbit coupling, which is strong on Os, and can change which is lowest.", "r²SCAN can choose the wrong magnetic order, or give one to a crystal that really has none."], "caution": "The crystal's structure or ground state is in some doubt; see the notes after the results.", "values": {"sites": {"Rb1": {"Vzz_1e21_V_per_m2": -5.33, "asymmetry": 0.0, "isotope": "87Rb", "quadrupole_coupling_size_MHz": 17.2, "highest_NQR_line_MHz": 8.6}, "Rb2": {"Vzz_1e21_V_per_m2": -1.46, "asymmetry": 0.0, "isotope": "87Rb", "quadrupole_coupling_size_MHz": 4.71, "highest_NQR_line_MHz": 2.35}, "Tl": {"Vzz_1e21_V_per_m2": -3.18, "asymmetry": 0.12}, "Os": {"Vzz_1e21_V_per_m2": -2.48, "asymmetry": 0.12, "Vzz_axis": "along c (towards a neighbouring O)", "isotope": "189Os", "quadrupole_coupling_size_MHz": 51.7, "highest_NQR_line_MHz": 25.9}, "O1": {"Vzz_1e21_V_per_m2": 5.98, "asymmetry": 0.01, "isotope": "17O", "quadrupole_coupling_size_MHz": 3.7, "highest_NQR_line_MHz": 1.11}, "O2": {"Vzz_1e21_V_per_m2": 9.13, "asymmetry": 0.19, "isotope": "17O", "quadrupole_coupling_size_MHz": 5.65, "highest_NQR_line_MHz": 1.68}}}, "structure": {"cell": {"a": 6.288, "c": 8.256}, "sites": [["Rb", "1a", 0, 0, 0], ["Rb", "2d", "1/3", "2/3", 0.3472], ["Tl", "1b", 0, 0, 0.5], ["Os", "2d", "1/3", "2/3", 0.8071], ["O", "2d", "1/3", "2/3", 0.0208], ["O", "6i", 0.1819, 0.8181, 0.7188]], "relaxed_in": "r²SCAN", "starting_structure": "a calculated one from the Alexandria database"}, "ground_state": {"method": "r²SCAN", "program": "dft", "energy_above_hull_meV_per_atom": 79, "magnetic_order": "antiferromagnetic"}, "notes_on_the_results": {"notes": ["By Löwdin's projections in the DFT code, Os's d orbitals hold 5.73 electrons, and dxy + dx²−y² − (dxz + dyz)/2 − dz² is +0.22, with z along the axis of Vzz. These counts move charge from anions to cations, so they compare only between sites with like neighbours, and to about 0.03 electron. A positive imbalance makes Vzz more positive, but uneven p orbitals, which aren't counted, often outweigh it.", "The remaining notes are on the crystal's structure and ground state.", "Without a U, the gap in r²SCAN of a compound with moments on an open d shell can be several times too narrow."]}, "run_times": {"this_property": ["r²SCAN single point with electric field gradients (28 atoms, 72 k-points, spin-polarised): 50 s on 16 vCPUs (Intel Xeon).", "r²SCAN single point (28 atoms, 72 k-points, spin-polarised): 68 s on 16 vCPUs (Intel Xeon).", "Together these used 31 vCPU-minutes."]}}